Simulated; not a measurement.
{"material": "amorphous Ge₃₃Te₄₀Se₂₇", "nominal_atomic_percent": {"Ge": 33.0, "Se": 27.0, "Te": 40.0}, "how_its_cells_were_made": "A learned potential (a NEP) cooled 6 melts of about 100 atoms (starting temperature 1200 K) at 0.7 K/ps, under 0.3 GPa, and another, PET-MAD, annealed them. VASP, in r²SCAN+rVV10 without spin, then relaxed each glass's atoms and volume at 0 K. The melts were cooled under a load, which was chosen to bring six trial glasses near their measured densities. So fast a quench leaves more disorder than a real glass has, and the composition may really crystallise or unmix.", "cell": "Number 2 of 6. One cell's values scatter about the glass's.", "atoms_in_the_cell": {"Ge": 33, "Se": 27, "Te": 40}, "structure": {"method": "A learned potential's quench, last relaxed in r²SCAN+rVV10 by our DFT code.", "cubic_cell_side_angstrom": 14.795, "positions_angstrom": {"Ge": [[4.54, 7.33, 0.08], [9.43, 10.74, 0.94], [8.31, 12.93, 6.51], [7.11, 5.38, 12.14], [12.99, 5.57, 13.75], [7.34, 9.66, 1.61], [6.64, 1.09, 4.35], [4.68, 2.56, 9.53], [2.89, 4.52, 11.26], [6.61, 12.7, 14.72], [9.73, 5.93, 6.59], [3.1, 9.48, 5.9], [13.05, 14.44, 7.36], [4.02, 3.44, 5.99], [13.6, 11.85, 9.84], [9.61, 8.25, 13.01], [1.03, 7.0, 11.41], [11.22, 12.47, 10.2], [0.07, 5.16, 1.95], [10.36, 5.2, 10.92], [2.28, 9.06, 12.31], [1.68, 10.33, 8.61], [12.73, 3.83, 8.44], [5.32, 4.47, 2.51], [14.44, 13.37, 3.63], [8.86, 2.4, 13.4], [5.62, 1.41, 0.75], [14.09, 0.15, 1.02], [9.69, 10.56, 4.14], [6.19, 5.64, 5.84], [6.8, 0.3, 12.03], [13.88, 3.22, 13.99], [7.8, 12.83, 9.01]], "Se": [[1.83, 5.52, 13.13], [6.04, 6.46, 3.59], [9.58, 12.4, 2.65], [4.5, 8.2, 12.65], [7.35, 14.53, 1.22], [0.88, 3.25, 0.79], [5.43, 11.06, 1.19], [8.52, 3.54, 11.14], [3.66, 3.04, 3.64], [14.37, 6.98, 0.33], [9.81, 11.04, 6.42], [3.93, 5.74, 6.61], [14.17, 9.77, 8.85], [7.6, 6.88, 7.27], [4.1, 4.98, 0.51], [9.33, 11.1, 9.87], [14.61, 0.91, 3.22], [2.11, 11.63, 6.73], [14.68, 13.79, 8.96], [5.3, 13.4, 12.84], [9.08, 0.1, 12.43], [13.32, 12.77, 1.58], [3.21, 2.18, 11.45], [2.81, 8.36, 8.13], [7.65, 9.28, 3.95], [1.48, 5.47, 9.59], [6.29, 2.31, 13.25]], "Te": [[2.0, 12.19, 3.27], [12.1, 1.55, 0.09], [5.88, 10.05, 6.77], [10.08, 3.74, 7.93], [14.68, 2.23, 11.73], [5.17, 5.26, 10.16], [6.48, 0.53, 9.45], [1.54, 14.59, 14.4], [6.22, 12.22, 4.92], [14.48, 12.14, 12.28], [7.42, 3.13, 1.91], [13.19, 6.71, 11.31], [11.68, 12.44, 12.83], [8.49, 7.3, 10.7], [11.47, 7.76, 7.36], [11.74, 9.07, 3.69], [13.76, 2.02, 6.67], [12.34, 5.25, 2.31], [0.23, 7.94, 4.81], [12.13, 2.47, 10.72], [8.53, 11.47, 13.45], [1.55, 10.2, 14.55], [11.26, 3.34, 4.02], [5.53, 11.46, 9.03], [7.13, 7.38, 0.39], [4.87, 14.34, 5.99], [2.52, 11.29, 10.95], [3.08, 14.3, 1.86], [6.59, 3.06, 6.41], [9.28, 5.22, 4.11], [2.78, 8.52, 1.57], [10.7, 14.48, 8.6], [13.7, 6.29, 6.83], [12.8, 12.63, 5.49], [12.06, 9.27, 12.16], [9.12, 0.2, 5.16], [11.55, 9.25, 0.87], [10.38, 5.7, 13.83], [1.63, 5.74, 3.99], [2.63, 2.27, 7.81]]}}, "density": {"method": "The volume that VASP's r²SCAN+rVV10 gave after the learned potential's quench.", "known_error": "It was about 4% under the measured density in 32 chalcogenide glasses and films.", "g_per_cm3": 4.94}, "thermal_conductivity": {"method": "Calculated by the harmonic theory of Allen and Feldman, in r²SCAN+rVV10 without spin, by our plane-wave PAW DFT code. That relaxed the cell's atoms again at its volume, to 0.003 eV/Å, and found its force constants by perturbation theory, at 300 eV and Γ. They were interpolated to 4×4×4 wavevectors, with the long-ranged forces of the Born charges. A mode's diffusivity sums its couplings to the others by the heat flux, and we gave that sum's delta function a Gaussian's standard deviation of 0.34 meV, which is four spacings of the lower half of the modes. The modes have Bose–Einstein statistics, and the structure is frozen at every temperature. Anharmonicity, the long free paths of sound waves, any electrons' heat and a film's interfaces are left out.", "known_error": "It usually reads low, and it failed its check on changes. For about 35 chalcogenide glasses and films at room temperature, it gave a median of about 0.75 of the measured value, and 0.6 to 1.15 for eight in ten. Most bulk selenides read about 0.7, as did Ge₂Sb₂Te₅, the best-measured film, while one laboratory's films and two Te-rich glasses mostly read high. It followed the changes among bulk Ge–Ga–Se glasses, but among like tellurides it did worse than assuming none. Other temperatures are unchecked, and many such glasses soften or crystallise below 600 K.", "cautions": ["Some of these results are doubtful; see the notes after them."], "at_300_k_w_per_m_k": 0.124, "along_x_y_and_z_at_300_k_w_per_m_k": [0.124, 0.116, 0.133], "by_temperature_w_per_m_k": {"100 K": 0.116, "150 K": 0.121, "200 K": 0.123, "250 K": 0.124, "300 K": 0.124, "400 K": 0.125, "500 K": 0.125, "600 K": 0.126}, "notes_on_the_results": {"cautions": ["In this cell, some interpolated modes away from Γ are imaginary, and are left out."]}}, "dielectric_response": {"method": "Perturbation theory in r²SCAN+rVV10 by our DFT code, on one shifted k-point, with the ions' part from the harmonic modes at Γ. One soft mode can dominate that part in a cell.", "known_error": "These weren't checked against measurements, and defect levels in a quenched cell's gap can inflate them. In 99 chalcogenide cells the electronic constant was a median 6% above that of a method in VASP, and the static one 9%. In this cell, the program warned that the k-points may be too few for this response.", "electronic_dielectric_constant": 11.4, "static_dielectric_constant": 26.1, "mean_born_charges_e": {"Ge": 2.12, "Se": -1.63, "Te": -0.65}}, "run_times": ["r²SCAN+rVV10 relaxation, perturbation theory with a field and Allen–Feldman sums in our DFT code (100 atoms): 1,493 s on 16 vCPUs (AMD EPYC)."]}